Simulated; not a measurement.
{"formula": "BeGeAsP", "space_group": "Cc", "property": "lattice thermal conductivity", "of": {"temperature_K": 300}, "method": {"name": "the phonons' Boltzmann equation with three-phonon, four-phonon and isotope scattering, and wave-like tunnelling between branches, on forces from r²SCAN", "program": "The DFT code, phono3py 4.13 and FourPhonon 1.3, with our own scripts for the force constants", "known_error": "In our test of r²SCAN near 300 K on 44 crystals that are bonded in three dimensions, it lay typically 13% above single crystals' measured values and 50% above polycrystals', and one in ten was off by a factor of 2."}, "notes": ["As and P are ordered here on sites with like surroundings, over which a real sample may mix them at random. The conductivity is the ordered model's. Scattering by disorder is left out, so the disordered alloy's may be several times lower, above all where it mixes unlike masses.", "The conductivity is a mean over directions, for the perfect lattice as it is at 0 K, whether or not that survives to this temperature.", "The force constants were fitted to the forces in 178 randomly displaced supercells, with Born charges found by perturbation theory with r²SCAN.", "The strongest bonds set the cubic forces' share, which says little of a loosely held atom.", "The carriers' medians are weighted by the heat that each mode carries, and that of the free path needn't be the product of the other two. These medians follow whichever modes still carry the heat, so more scattering can raise them.", "Branches are counted from the lowest at each wavevector.", "The phonons' mesh has 1,458 wavevectors, and a listed mode's share of the heat is that of all its equivalent wavevectors together. The modes nearest Γ also stand for the longer waves that the mesh misses, so their shares, and those of the lowest frequencies, depend on the mesh.", "The grains' walls are taken to scatter every phonon. The values by axis within one grain have the bulk crystal's tunnelling.", "Wavevectors q are in the reciprocal axes of the conventional cell. After ≡ comes the shortest equivalent one."], "structure": {"cell": {"a": 7.485, "b": 7.485, "c": 6.491, "beta": 125.17}, "sites": [["Be", "4a", 0, 0.1336, 0], ["Ge", "4a", 0.0134, 0.3802, 0.5], ["As", "4a", 0.1179, 0.1106, 0.7502], ["P", "4a", 0.1448, 0.3625, 0.2499]], "relaxed_in": "r²SCAN", "starting_structure": "a calculated one from the Open Quantum Materials Database"}, "values": {"conductivity_W_per_m_K": 48, "conductivity_by_axis_W_per_m_K": {"a": 47, "b": 47, "c": 50}, "isotopically_pure_conductivity_W_per_m_K": 52, "conductivity_in_100_nm_grains_W_per_m_K": 14, "conductivity_by_axis_within_one_100_nm_grain_W_per_m_K": {"a": 14, "b": 13, "c": 14}, "frequency_below_which_heat_is_carried_in_100_nm_grains_cm-1": {"50%": 94, "90%": 203}, "percent_of_heat_by_the_lowest_three_branches_in_100_nm_grains": 62, "lattice_thermal_diffusivity_mm2_per_s": 26, "isochoric_heat_capacity_MJ_per_m3_K": 1.83, "heat_carriers": {"median_free_path_nm": 410, "median_speed_km_per_s": 3.3, "median_lifetime_ps": 110, "percent_of_heat_capacity_that_carries_half_the_heat": 1.1}, "frequency_below_which_heat_is_carried_cm-1": {"50%": 66, "90%": 128}, "percent_of_heat_by_frequency_cm-1": {"0 to 20": 4, "20 to 40": 11, "40 to 60": 29, "60 to 80": 25, "80 to 100": 16, "100 to 120": 5, "120 to 140": 3, "140 to 160": 3, "160 to 180": 2, "over 180": 4}, "percent_of_heat_by_branch": {"1": 38, "2": 26, "3": 23, "4": 2, "5": 2, "6": 2, "7 to 24": 7}, "modes_that_carry_the_most_heat": [{"branch": 1, "at": "q = (0, 1/9, 0)", "equivalent_wavevectors": 2, "frequency_cm-1": 16, "speed_km_per_s": 3.3, "lifetime_ps": 2700, "percent_of_heat": 3.6}, {"branch": 3, "at": "q = (0, 0, 1/9)", "equivalent_wavevectors": 2, "frequency_cm-1": 41, "speed_km_per_s": 5.8, "lifetime_ps": 430, "percent_of_heat": 2.3}, {"branch": 3, "at": "q = (0, 1/9, 1/9)", "equivalent_wavevectors": 4, "frequency_cm-1": 54, "speed_km_per_s": 6.2, "lifetime_ps": 200, "percent_of_heat": 1.9}, {"branch": 3, "at": "q = (1/9, 1/9, 0)", "equivalent_wavevectors": 4, "frequency_cm-1": 48, "speed_km_per_s": 5.9, "lifetime_ps": 210, "percent_of_heat": 1.8}, {"branch": 3, "at": "q = (1/9, 1/9, −1/9)", "equivalent_wavevectors": 4, "frequency_cm-1": 49, "speed_km_per_s": 6.0, "lifetime_ps": 190, "percent_of_heat": 1.7}, {"branch": 3, "at": "q = (1/9, 0, −1/9)", "equivalent_wavevectors": 2, "frequency_cm-1": 40, "speed_km_per_s": 6.5, "lifetime_ps": 200, "percent_of_heat": 1.4}, {"branch": 1, "at": "q = (1/9, 0, −1/9)", "equivalent_wavevectors": 2, "frequency_cm-1": 22, "speed_km_per_s": 3.5, "lifetime_ps": 510, "percent_of_heat": 1.0}, {"branch": 1, "at": "q = (1/9, 1/9, −1/9)", "equivalent_wavevectors": 4, "frequency_cm-1": 28, "speed_km_per_s": 3.8, "lifetime_ps": 270, "percent_of_heat": 1.0}], "heat_capacity_weighted_anharmonic_linewidth_percent_of_frequency": 0.3, "cubic_forces_at_classical_thermal_displacements_percent_of_harmonic": 14, "four_phonon_percent_of_heat_carrying_phonons_scattering": 5, "tunnelling_percent_of_conductivity": 0}, "ground_state": {"method": "r²SCAN", "program": "dft", "energy_above_hull_meV_per_atom": 3, "magnetic_order": "none"}, "notes_on_the_results": {"notes": ["The conductivity would be 6% higher without four-phonon scattering, and unchanged in the relaxation-time approximation.", "Our own correction for the longest sound waves, which phono3py's mesh samples poorly, gives 10% of the conductivity.", "By the fitted force constants, the lowest optical mode at Γ is 120 cm⁻¹, moving the atoms mostly along a, with 46% of its kinetic energy on Ge and 45% on As; and the lowest mode of the waves that double the cell, at the zone-boundary point q = (1, 0, 0) ≡ (0, 1, 0), is 86 cm⁻¹, with 50% of its kinetic energy on As and 45% on Ge.", "A separate calculation of its harmonic spectrum, by frozen waves, found no imaginary mode at its own wavevectors.", "The remaining notes are on the crystal's structure and ground state.", "At its size, the gap in r²SCAN is typically 20 to 40% too narrow, by our tests, and can be under half the real one."]}, "run_times": {"this_property": ["Drawing of randomly displaced supercells: 1 s on 4 vCPUs (Intel Xeon).", "r²SCAN single point, 141 runs: from 6 s (24 atoms, 12 k-points) to 57 s (32 atoms, 12 k-points) on 4 vCPUs, summing to 46 min.", "r²SCAN single point, 41 runs: from 6 s (32 atoms, 18 k-points) to 22 s (40 atoms, 12 k-points) on 16 vCPUs, summing to 6.8 min.", "r²SCAN DFPT permittivity and Born charges with their ground state (8 atoms, 147 k-points, 686-point k-mesh for the density and further k-points of its own for the field's response): 2.1 min on 4 vCPUs (AMD EPYC 9R45).", "phono3py and FourPhonon, phonon Boltzmann transport with three-phonon scattering and randomly sampled four-phonon processes, after a fit of force constants to given forces (8 atoms, 1,458 three-phonon q-points): 4.3 min on 16 vCPUs (Intel Xeon).", "Together these used 6.2 vCPU-hours."]}}